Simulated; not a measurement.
{"formula": "Sr4Ga2O7", "space_group": "P2_1/c", "property": "refractive index and optical absorption", "method": {"name": "r²SCAN by independent particles, moved to HSE06's gap, without excitons, local fields, phonons or spin–orbit coupling", "program": "dft", "known_error": "In our tests on 54 crystals with direct gaps over 1.2 eV, it missed the refractive index measured below the gap by 3% on average, while Abbe numbers were about a quarter too high, and absorption near the edge was often only half the measured."}, "notes": ["The remaining notes are on the crystal's structure and ground state.", "The gap in r²SCAN is typically 20 to 30% too narrow, by our tests."], "values": {"refractive_index_at_long_wavelengths": 1.8, "electronic_permittivity": 3.23, "refractive_index_at_589_nm": 1.82, "refractive_index_at_589_nm_by_polarisation": {"at 33° from a": 1.82, "at 41° from c": 1.82, "along b": 1.83}, "birefringence_at_long_wavelengths": 0.011, "birefringence_at_589_nm": 0.011, "abbe_number": 41, "onset_of_direct_absorption_at_1_per_μm_eV": 4.83, "onset_above_band_gap_eV": 0.04, "onset_of_direct_absorption_at_10_per_μm_eV": 5.73, "direct_absorption_at_589_nm_per_μm": 0, "efficiency_of_an_ideal_solar_cell_0.5_μm_thick_by_direct_absorption_percent": 0.0}, "structure": {"cell": {"a": 16.947, "b": 10.21, "c": 7.01, "beta": 97.86}, "sites": [["Sr", "4e", 0.0888, 0.2074, 0.994], ["Sr", "4e", 0.0922, 0.5671, 0.1493], ["Sr", "4e", 0.242, 0.7139, 0.4609], ["Sr", "4e", 0.2523, 0.0475, 0.2935], ["Sr", "4e", 0.407, 0.2333, 0.0445], ["Sr", "4e", 0.4161, 0.6057, 0.148], ["Ga", "4e", 0.0685, 0.57, 0.7072], ["Ga", "4e", 0.268, 0.0629, 0.7991], ["Ga", "4e", 0.4115, 0.5759, 0.6855], ["O", "2a", 0, 0, 0], ["O", "4e", 0.0098, 0.1391, 0.6588], ["O", "4e", 0.1104, 0.0817, 0.3291], ["O", "4e", 0.1415, 0.6987, 0.6935], ["O", "4e", 0.1851, 0.0335, 0.937], ["O", "4e", 0.2523, 0.5616, 0.1076], ["O", "4e", 0.2925, 0.2269, 0.731], ["O", "4e", 0.336, 0.6797, 0.7769], ["O", "4e", 0.3622, 0.5057, 0.4502], ["O", "4e", 0.4254, 0.062, 0.3567], ["O", "4e", 0.4962, 0.681, 0.6708]], "relaxed_in": "r²SCAN", "starting_structure": "a guess, made by putting other elements into another crystal's structure, and relaxing or resizing it with learned potentials"}, "ground_state": {"method": "r²SCAN", "program": "dft", "energy_above_hull_meV_per_atom": 0, "magnetic_order": "none"}, "notes_on_the_results": {"notes": ["Every transition is moved up by 0.97 eV, which makes the least direct gap 4.79 eV, as in HSE06. That is also its band gap.", "The transition across r²SCAN's least direct gap, at Γ, is allowed: its Kane energy 2|p|²/m is 2.45 eV, as a mean over polarisations. That is summed over the 2 transitions within about 0.03 eV of the lowest. Another strong transition lies only 0.09 eV higher, and isn't counted.", "Some polarisation reaches 1 per μm at 4.81 eV, and at 4.89 eV all of them do, a spread of 0.08 eV. The first polarisation lies at 34° from c and the last at 41° from a, 89° apart.", "Up to 12 eV, the mean ε₂, smoothed by 0.1 eV, has a peak of 3.7 at 9.1 eV.", "The onsets share the error of HSE06's gap. In our tests on crystals other than halides to which it gave 4 to 6 eV, HSE06 missed 14 measured band gaps by 0.4 eV on average, nearly always too narrow, and 28 edges of absorption by as much, either way."]}, "run_times": {"this_property": ["HSE06 single point with band energies (78 atoms, 4 k-points, bands at 6 k-points): 91 s on 32 vCPUs (AMD EPYC).", "r²SCAN single point with independent-particle optics (78 atoms, 16 k-points, 691 bands, k·p interpolation between the k-points): 3.4 min on 16 vCPUs (AMD EPYC).", "r²SCAN single point with independent-particle optics (78 atoms, 16 k-points, 1 k-point for the optics, 258 empty bands): 1.7 min on 16 vCPUs (AMD EPYC).", "Together these used 2.2 vCPU-hours."]}}